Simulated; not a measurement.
{"formula": "Hf2Ti4In3", "space_group": "C2/m", "property": "Bader charges", "method": {"name": "r²SCAN, with Bader's analysis of the density", "program": "our DFT code", "known_error": "In our tests on over 100 crystals, our DFT code's and VASP's mean charges of an element differed by 0.01 e in the median, and by about 0.3 e at most, in perchlorates, where our DFT code's match a calculation with all the electrons."}, "notes": ["Sites are numbered by element in the order of the structure's list, and are given only where an element's atoms differ by 0.05 e or more.", "A Bader charge is not an oxidation state: in a salt it's usually smaller, and in an alloy it also counts how the atoms share the space.", "Our own script averages the atoms' charges, and gives any maximum of the density on a bond between two like atoms of a non-metal or metalloid to those atoms.", "Electrons between the atoms, as in an electride, count as an atom's unless the density has a maximum there.", "The values leave out spin–orbit coupling.", "The remaining notes are on the crystal's structure and ground state.", "r²SCAN can give a metal moments that are too large, or that the real one lacks, and can choose the wrong order."], "caution": "The crystal's structure or ground state is in some doubt; see the notes after the results.", "structure": {"cell": {"a": 15.002, "b": 3.236, "c": 7.922, "beta": 111.78}, "sites": [["Hf", "4i", 0.3343, 0, 0.0011], ["Ti", "4i", 0.1987, 0, 0.3355], ["Ti", "4i", 0.4619, 0, 0.6689], ["In", "2a", 0, 0, 0], ["In", "4i", 0.1358, 0, 0.6564]], "relaxed_in": "r²SCAN", "starting_structure": "a calculated one from the Alexandria database"}, "values": {"mean_charges_e": {"Hf": 0.49, "Ti": 0.62, "In": -1.15}, "charges_of_unlike_sites_e": {"Ti1": 0.51, "Ti2": 0.73}, "mean_basin_volumes_Å3": {"Hf": 19.5, "Ti": 15.4, "In": 25.9}}, "ground_state": {"method": "r²SCAN", "program": "our DFT code", "energy_above_hull_meV_per_atom": 27, "magnetic_order": "antiferromagnetic"}, "notes_on_the_results": {"notes": ["The remaining notes are on the crystal's structure and ground state.", "In its magnetic order, a distortion strains the crystal by up to 0.4% and shifts atoms by up to 0.01 Å, which is averaged out in the structure that is given."]}, "run_times": {"this_property": ["Our DFT code, r²SCAN single point with Bader charges (18 atoms, 384 k-points, spin-polarised): 3.8 min on 16 vCPUs (AMD EPYC)."]}}